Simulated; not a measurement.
{"material": "amorphous SiO₂/largely crystalline HfO₂ with an oxide layer of 75% Ti and 25% Sr", "family": "dipole layers between amorphous silica and largely crystalline hafnia", "design": {"dopant": "Ti", "codopant": "Sr", "share": 25}, "added_cations_1e14_per_cm2": {"Sr": 1.81, "Ti": 5.44}, "method": "Learned potentials made this structure. NEP89 quenched the two films, and PET-MAD relaxed them, and then, with every mass set to 25 u, melted the middle of the stack at 5000 K, held it at 3200 K for 4.5 ps, cooled it to 1400 K in 9 ps and then to 100 K, and relaxed it. r²SCAN at 500 eV (PAW, Γ point, dipole correction) then relaxed it for up to 12 steps, towards 0.12 eV/Å. Atoms tagged 0 stayed where the potentials put them, and those tagged 2 moved as one body. The undoped stacks' and crystalline oxides' values were calculated beforehand in the DFT code, with the same PAW files. A threshold shift is the vacuum step of a blank, which is the same stack with a layer of HfO₂, less this stack's.", "check_against_measurements": "This method missed its check: for six elements, differences between mean shifts were 0.32 V off, where 0.25 was allowed and predicting no change gives 0.44. That supports a large change's direction, and not its size. The other quantities are unchecked. Measured with Sr alone, in other stacks: the most negative of five caps of unknown dose (Kirsch et al., Applied Physics Letters, 2008), whose shifts were 0.25 to 0.6 V in size (Sivasubramani et al., VLSI Symposium 2007). Measured with Ti alone, in other stacks: about +0.25 V for 1 nm of its oxide (Maeng et al., Applied Physics Letters 96, 082905, 2010).", "limits": "There is no silicon channel, gate metal or fixed charge, and the layer was put at the interface by hand. The potentials have no explicit long-range electrostatics. PET-MAD's energies favour large dipoles more than r²SCAN's do, so it probably exaggerates differences between layers. The slab's free faces can set its gap. The melt's height is fixed by an assumed volume for each oxide, which the added thickness mostly repeats.", "note": "This is one small glass. Its step scatters from glass to glass by 0.6 to 1.2 V, depending on the layer, so only the mean of many is a prediction. A state's shares are as the DFT code divides it among the atoms, and another division would give other shares.", "zero_of_the_shifts": "The blank only adds HfO₂ to HfO₂, which should shift nothing, yet its vacuum step lies 0.26 ± 0.05 V from that of the stack with no layer, for an unknown cause. So the zero of these shifts is unsure by about that much, and those from the blank were mostly more negative than the measured ones.", "threshold_shift_of_all_cells_V": {"mean": -0.443, "standard_error": 0.079, "cells": 128, "mean_from_the_stack_with_no_layer": -0.178}, "r2SCAN": {"vacuum_step_hafnia_less_silica_eV": -2.012, "slab_gap_eV": 2.083, "highest_filled_state_shares": {"O": 0.94, "Si": 0.04, "Hf": 0.0, "Ti": 0.0, "Sr": 0.02}, "lowest_empty_state_shares": {"O": 0.22, "Si": 0.0, "Hf": 0.05, "Ti": 0.73, "Sr": 0.0}, "threshold_shift_V": 1.128, "largest_force_left_eV_per_angstrom": 0.233, "dopants": {"Sr": {"effective_coordination_number": 4.43, "oxygen_bond_angstrom": 2.449, "share_of_its_oxygens_on_Si": 0.6, "share_of_its_oxygens_on_Hf": 0.4}, "Ti": {"effective_coordination_number": 4.53, "oxygen_bond_angstrom": 1.887, "share_of_its_oxygens_on_Si": 0.36, "share_of_its_oxygens_on_Hf": 0.64}}, "Si_O_Si_bridges": 41, "oxygens_on_one_Si": 14, "O_O_bonds": 0}, "structure_from_the_learned_potentials": {"cell_angstrom": [10.5, 10.5, 29.0], "elements": "O Si O O O O Si O O O Si O O Si O O Si Si Si O O Si O O O Si Si O Si O O O Si O O Si Si O O Si O Si O Si O O O O Si Si O O Si O O Si O O Si O O O O O O O Si O O O Si O O O Hf O O O O O Hf O O Hf O O Hf O O O Hf O O O Hf O O O Hf O Hf O O O O O O O O O O O Hf O O Hf Hf Hf O O Hf O O Hf Hf Hf Hf Hf Hf Hf O O O Hf Hf Hf O O O O O O Hf O Ti O O O O Ti O O O O O Sr Ti Sr O Ti O O Ti Ti O O", "tags": "0100100010110011011101001011001101001001100010000001001000010111011011111122122211121122122121122121112221121222221121222221212221111111211112121111111111111111111111", "positions_angstrom": [[7.891, 5.193, 6.53], [1.349, 1.502, 12.372], [6.822, 0.282, 8.26], [1.609, 0.13, 8.21], [1.678, 1.485, 10.718], [0.536, 1.276, 6.089], [8.693, 3.921, 7.194], [8.406, 7.182, 8.231], [6.62, 0.73, 13.81], [0.491, 7.145, 8.124], [9.025, 4.757, 10.247], [7.711, 1.86, 10.065], [2.058, 3.404, 5.58], [9.74, 7.282, 9.17], [9.968, 6.073, 10.253], [7.119, 8.844, 9.975], [4.563, 2.6, 8.469], [4.352, 8.786, 11.216], [6.054, 5.108, 11.074], [7.608, 5.254, 10.748], [5.439, 8.671, 7.963], [2.653, 9.4, 13.678], [3.94, 5.146, 5.442], [1.858, 6.798, 5.851], [2.381, 5.511, 9.909], [4.308, 0.776, 6.14], [6.579, 7.444, 12.833], [3.037, 8.968, 12.162], [6.03, 9.64, 9.114], [7.02, 7.79, 6.057], [8.445, 10.377, 11.724], [4.837, 1.604, 12.268], [7.302, 1.797, 8.526], [9.656, 8.586, 10.131], [4.41, 7.724, 5.696], [0.564, 7.515, 6.527], [8.327, 8.936, 11.028], [9.622, 7.086, 5.9], [4.414, 2.258, 5.391], [4.304, 2.935, 11.44], [1.932, 0.352, 13.417], [1.221, 1.483, 9.013], [6.127, 2.892, 8.566], [3.434, 6.524, 6.177], [5.881, 6.058, 12.369], [3.928, 3.719, 7.514], [5.436, 10.142, 5.783], [4.317, 1.161, 7.732], [8.194, 6.815, 6.651], [3.628, 3.622, 5.925], [8.135, 2.38, 7.242], [1.787, 8.281, 14.514], [0.884, 2.815, 6.509], [3.536, 6.479, 7.787], [10.117, 1.409, 9.353], [1.424, 10.497, 6.589], [8.848, 4.271, 8.755], [2.868, 0.084, 5.852], [5.616, 8.594, 6.346], [9.781, 3.621, 11.107], [0.703, 9.109, 6.27], [5.532, 8.58, 12.334], [3.483, 4.042, 12.132], [4.855, 9.992, 10.205], [10.112, 3.799, 6.421], [3.914, 2.542, 9.919], [3.683, 6.2, 9.402], [1.507, 2.741, 8.026], [5.098, 5.376, 9.805], [8.027, 7.788, 12.142], [6.252, 2.217, 12.917], [4.0, 7.593, 10.218], [8.774, 9.802, 14.601], [6.658, 8.681, 19.254], [10.254, 0.659, 22.079], [8.506, 10.043, 21.792], [10.263, 0.997, 19.918], [6.754, 9.721, 23.604], [8.505, 7.32, 21.6], [8.502, 2.07, 21.593], [10.351, 5.138, 18.307], [5.019, 3.542, 17.869], [8.886, 3.69, 17.778], [5.003, 8.574, 23.181], [10.309, 3.592, 19.803], [5.779, 3.16, 14.162], [1.502, 8.576, 23.185], [1.502, 4.797, 21.795], [3.46, 5.979, 19.825], [5.003, 10.044, 21.79], [8.503, 3.321, 23.179], [1.154, 9.224, 17.328], [8.504, 4.795, 21.793], [3.124, 0.824, 19.932], [8.505, 7.599, 19.455], [3.254, 2.028, 23.548], [3.258, 7.28, 23.557], [10.065, 6.22, 19.89], [6.753, 5.908, 22.084], [5.167, 6.105, 17.854], [8.112, 8.337, 15.668], [8.653, 9.108, 17.634], [5.001, 4.796, 21.793], [6.75, 7.28, 23.552], [6.752, 2.029, 23.546], [6.853, 3.433, 19.515], [4.063, 1.745, 15.754], [4.999, 7.321, 21.597], [8.459, 6.271, 17.858], [5.001, 2.07, 21.593], [10.25, 2.027, 23.552], [1.503, 10.045, 21.792], [3.253, 0.659, 22.078], [1.5, 7.323, 21.602], [9.894, 7.419, 15.739], [8.66, 2.409, 19.56], [8.505, 8.573, 23.183], [5.378, 0.271, 15.278], [3.252, 9.722, 23.605], [1.5, 2.072, 21.595], [5.002, 3.321, 23.178], [10.255, 9.72, 23.608], [10.25, 7.278, 23.561], [3.022, 10.294, 18.242], [10.253, 5.911, 22.086], [1.471, 2.408, 19.506], [1.501, 3.323, 23.181], [6.755, 0.658, 22.077], [3.252, 5.911, 22.085], [6.951, 10.342, 18.092], [10.06, 8.974, 19.634], [3.918, 9.643, 14.657], [6.813, 0.944, 19.876], [6.83, 4.948, 18.135], [4.982, 7.33, 19.484], [5.063, 2.204, 19.456], [6.752, 4.469, 23.606], [6.827, 6.182, 19.928], [3.643, 8.581, 18.773], [8.7, 1.107, 17.937], [6.635, 1.492, 16.543], [10.252, 4.468, 23.609], [3.345, 4.839, 18.116], [3.251, 4.469, 23.608], [8.652, 0.784, 13.554], [6.887, 7.428, 14.417], [4.88, 0.565, 18.091], [6.366, 9.365, 16.361], [6.931, 4.085, 16.259], [5.037, 3.364, 15.831], [1.367, 1.073, 17.95], [3.574, 4.401, 16.0], [1.378, 6.282, 17.284], [1.465, 2.866, 13.171], [1.482, 3.847, 17.923], [1.443, 5.011, 11.871], [1.054, 7.753, 16.179], [1.768, 2.558, 15.5], [5.902, 3.525, 11.501], [8.103, 2.562, 16.402], [3.311, 3.326, 19.589], [10.236, 1.164, 12.5], [10.224, 10.167, 18.387], [9.242, 1.798, 10.923], [7.866, 2.28, 12.573], [9.125, 2.03, 15.056]]}, "structure_after_r2SCAN": {"cell_angstrom": [10.5, 10.5, 29.0], "elements": "O Si O O O O Si O O O Si O O Si O O Si Si Si O O Si O O O Si Si O Si O O O Si O O Si Si O O Si O Si O Si O O O O Si Si O O Si O O Si O O Si O O O O O O O Si O O O Si O O O Hf O O O O O Hf O O Hf O O Hf O O O Hf O O O Hf O O O Hf O Hf O O O O O O O O O O O Hf O O Hf Hf Hf O O Hf O O Hf Hf Hf Hf Hf Hf Hf O O O Hf Hf Hf O O O O O O Hf O Ti O O O O Ti O O O O O Sr Ti Sr O Ti O O Ti Ti O O", "tags": "0100100010110011011101001011001101001001100010000001001000010111011011111122122211121122122121122121112221121222221121222221212221111111211112121111111111111111111111", "positions_angstrom": [[7.891, 5.193, 6.53], [1.295, 1.658, 12.306], [6.822, 0.282, 8.26], [1.609, 0.13, 8.21], [1.684, 1.589, 10.678], [0.536, 1.276, 6.089], [8.693, 3.921, 7.194], [8.406, 7.182, 8.231], [6.776, 0.719, 13.767], [0.491, 7.145, 8.124], [9.08, 4.75, 10.232], [7.727, 1.846, 10.053], [2.058, 3.404, 5.58], [9.74, 7.282, 9.17], [10.008, 6.075, 10.244], [7.094, 8.798, 9.961], [4.563, 2.6, 8.469], [4.375, 8.837, 11.226], [6.112, 5.125, 11.045], [7.69, 5.189, 10.844], [5.439, 8.671, 7.963], [2.718, 9.711, 13.679], [3.94, 5.146, 5.442], [1.858, 6.798, 5.851], [2.582, 5.375, 9.956], [4.308, 0.776, 6.14], [6.594, 7.41, 12.816], [3.14, 9.237, 12.199], [6.03, 9.64, 9.114], [7.02, 7.79, 6.057], [8.348, 10.286, 11.753], [5.047, 1.496, 12.187], [7.302, 1.797, 8.526], [9.648, 8.586, 10.126], [4.41, 7.724, 5.696], [0.564, 7.515, 6.527], [8.302, 8.876, 11.01], [9.622, 7.086, 5.9], [4.414, 2.258, 5.391], [4.344, 2.81, 11.455], [2.098, 0.709, 13.41], [1.221, 1.483, 9.013], [6.127, 2.892, 8.566], [3.434, 6.524, 6.177], [5.874, 6.023, 12.377], [3.928, 3.719, 7.514], [5.436, 10.142, 5.783], [4.317, 1.161, 7.732], [8.194, 6.815, 6.651], [3.628, 3.622, 5.925], [8.135, 2.38, 7.242], [1.748, 8.579, 14.349], [0.884, 2.815, 6.509], [3.536, 6.479, 7.787], [10.114, 1.374, 9.297], [1.424, 10.497, 6.589], [8.848, 4.271, 8.755], [2.868, 0.084, 5.852], [5.616, 8.594, 6.346], [9.881, 3.604, 11.016], [0.703, 9.109, 6.27], [5.548, 8.551, 12.334], [3.354, 3.62, 12.331], [4.873, 10.014, 10.196], [10.112, 3.799, 6.421], [3.93, 2.528, 9.925], [3.759, 6.228, 9.394], [1.507, 2.741, 8.026], [5.247, 5.528, 9.753], [8.03, 7.682, 12.08], [6.439, 2.16, 12.795], [3.91, 7.628, 10.281], [9.008, 9.725, 14.542], [6.755, 9.111, 19.008], [10.377, 1.07, 21.687], [8.63, 10.454, 21.4], [10.406, 1.438, 19.571], [6.878, 10.132, 23.212], [8.628, 7.73, 21.208], [8.625, 2.481, 21.2], [10.555, 5.498, 17.811], [5.124, 3.938, 17.509], [8.987, 4.231, 17.359], [5.127, 8.985, 22.789], [10.475, 4.028, 19.371], [6.025, 3.155, 13.998], [1.626, 8.986, 22.793], [1.626, 5.208, 21.402], [3.597, 6.373, 19.489], [5.126, 10.455, 21.397], [8.626, 3.732, 22.786], [1.26, 9.536, 17.1], [8.627, 5.206, 21.4], [3.299, 1.239, 19.507], [8.57, 8.033, 19.094], [3.378, 2.439, 23.156], [3.381, 7.69, 23.165], [10.079, 6.605, 19.325], [6.877, 6.319, 21.691], [5.205, 6.53, 17.478], [8.136, 8.319, 15.684], [8.812, 9.523, 17.417], [5.124, 5.207, 21.401], [6.874, 7.691, 23.16], [6.876, 2.44, 23.154], [6.976, 3.829, 19.125], [4.139, 2.118, 15.571], [5.123, 7.732, 21.205], [8.084, 6.966, 17.341], [5.124, 2.481, 21.2], [10.373, 2.438, 23.159], [1.626, 10.456, 21.4], [3.376, 1.07, 21.685], [1.623, 7.734, 21.21], [10.074, 7.352, 15.895], [8.799, 2.898, 19.192], [8.628, 8.984, 22.791], [5.433, 0.574, 15.218], [3.375, 10.132, 23.213], [1.623, 2.483, 21.203], [5.125, 3.732, 22.786], [10.378, 10.131, 23.216], [10.374, 7.689, 23.168], [3.148, 10.637, 17.82], [10.376, 6.322, 21.694], [1.619, 2.788, 19.113], [1.625, 3.734, 22.788], [6.878, 1.068, 21.685], [3.375, 6.322, 21.693], [7.128, 10.733, 17.809], [10.176, 9.397, 19.398], [3.843, 9.945, 14.842], [6.889, 1.357, 19.519], [6.855, 5.354, 17.737], [5.095, 7.739, 19.124], [5.157, 2.585, 19.058], [6.876, 4.88, 23.214], [6.926, 6.557, 19.568], [3.698, 8.991, 18.549], [8.856, 1.555, 17.639], [6.768, 1.836, 16.344], [10.376, 4.879, 23.216], [3.449, 5.286, 17.749], [3.375, 4.88, 23.216], [8.742, 0.627, 13.466], [6.952, 7.442, 14.388], [5.022, 0.832, 17.648], [6.532, 9.616, 16.156], [6.993, 4.464, 15.89], [5.123, 3.722, 15.514], [1.489, 1.42, 17.586], [3.706, 4.807, 15.607], [1.815, 6.626, 17.089], [1.016, 3.024, 13.072], [1.601, 4.174, 17.48], [1.486, 5.048, 11.847], [1.206, 8.033, 16.037], [1.892, 2.85, 15.218], [5.853, 3.555, 11.434], [8.19, 2.912, 16.036], [3.418, 3.738, 19.209], [10.306, 0.939, 12.314], [10.362, 10.559, 18.126], [9.288, 1.819, 10.876], [8.018, 2.263, 12.441], [9.178, 2.128, 14.839]]}, "run_times": ["melt and quench of 2 cells with the learned potential PET-MAD, 64 runs (166 atoms): 2,059 to 6,243 s each on 4 vCPUs (AMD EPYC, Intel Xeon).", "r²SCAN relaxation, 128 runs (166 atoms): 95 to 902 s each on 16 vCPUs (AMD EPYC, Intel Xeon).", "HSE06 single point, 4 runs (166 atoms): 474 to 616 s each on 16 vCPUs (AMD EPYC)."]}